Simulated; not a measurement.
{"formula": "Ir2CuAl8", "space_group": "Immm", "property": "Bader charges", "method": {"name": "r²SCAN, with Bader's analysis of the density", "program": "our DFT code", "known_error": "In our tests on over 100 crystals, our DFT code's and VASP's mean charges of an element differed by 0.01 e in the median, and by about 0.3 e at most, in perchlorates, where our DFT code's match a calculation with all the electrons."}, "notes": ["Sites are numbered by element in the order of the structure's list, and are given only where an element's atoms differ by 0.05 e or more.", "A Bader charge is not an oxidation state: in a salt it's usually smaller, and in an alloy it also counts how the atoms share the space.", "Our own script averages the atoms' charges, and gives any maximum of the density on a bond between two like atoms of a non-metal or metalloid to those atoms.", "Electrons between the atoms, as in an electride, count as an atom's unless the density has a maximum there.", "The values leave out spin–orbit coupling."], "structure": {"cell": {"a": 4.203, "b": 7.765, "c": 10.073}, "sites": [["Ir", "4i", 0, 0, 0.2805], ["Cu", "2a", 0, 0, 0], ["Al", "4h", 0, 0.1693, 0.5], ["Al", "4j", 0.5, 0, 0.1315], ["Al", "8l", 0, 0.2915, 0.1563]], "relaxed_in": "r²SCAN", "starting_structure": "a calculated one from the Alexandria database"}, "values": {"mean_charges_e": {"Ir": -5.14, "Cu": -0.8, "Al": 1.38}, "charges_of_unlike_sites_e": {"Al1": 1.03, "Al2": 1.37, "Al3": 1.57}, "mean_basin_volumes_Å3": {"Ir": 37.5, "Cu": 15.7, "Al": 9.2}}, "ground_state": {"method": "r²SCAN", "program": "our DFT code", "energy_above_hull_meV_per_atom": 93, "magnetic_order": "none"}, "run_times": {"this_property": ["Our DFT code, r²SCAN single point with Bader charges (11 atoms, 540 k-points): 1.9 min on 4 vCPUs (Intel Xeon)."]}}